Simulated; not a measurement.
{"formula": "Rb2Cu2MnTe4", "space_group": "C2/m", "property": "electric field gradients and quadrupole couplings", "method": {"name": "r²SCAN+rVV10", "program": "dft", "known_error": "In our tests on 74 crystals, none a known magnet or with a U, 83 quadrupole couplings lay typically 10% from the measured ones, but small ones can be far off, and in four salts with nearly degenerate d orbitals Fe's Mössbauer splittings were mostly 1.6 to 3 times too large."}, "notes": ["The gradients are for atoms at rest. Vzz is the tensor's principal value of largest size. A coupling is the size of eQVzz/h, for the isotope's tabulated quadrupole moment Q (Stone, IAEA, INDC(NDS)-0833, 2021). A site's number counts its element's sites in the structure's order.", "Spin–orbit coupling is left out, which can move the gradients at and beside Te. In our tests it moved some heavy elements' by next to nothing, and Bi's in Bi₂Se₃ by over half.", "The gradients are those of the magnetic state, whose order, uneven filling of the orbitals or slight distortion can give a site a gradient or an asymmetry that the structure's symmetry forbids. Where it makes a site's atoms differ, the largest is given. An NQR line leaves out the hyperfine field of that order, which would split it.", "The remaining notes are on the crystal's structure and ground state.", "r²SCAN+rVV10 can give a metal moments that are too large, or that the real one lacks, and can choose the wrong order."], "caution": "Some of these results are doubtful; see the notes after them.", "structure": {"cell": {"a": 13.673, "b": 4.022, "c": 10.617, "beta": 113.92}, "sites": [["Rb", "4i", 0.3288, 0, 0.3332], ["Cu", "4i", 0.4608, 0, 0.811], ["Mn", "2a", 0, 0, 0], ["Te", "4i", 0.0653, 0, 0.344], ["Te", "4i", 0.3543, 0, 0.9703]], "relaxed_in": "r²SCAN+rVV10", "starting_structure": "a calculated one from the Alexandria database"}, "values": {"sites": {"Rb": {"Vzz_1e21_V_per_m2": 3.53, "asymmetry": 1.0, "isotope": "87Rb", "quadrupole_coupling_size_MHz": 11.4, "highest_NQR_line_MHz": 6.58}, "Cu": {"Vzz_1e21_V_per_m2": 1.58, "asymmetry": 0.39, "Vzz_axis": "along c", "isotope": "63Cu", "quadrupole_coupling_size_MHz": 8.4, "highest_NQR_line_MHz": 4.3}, "Mn": {"Vzz_1e21_V_per_m2": -3.03, "asymmetry": 0.8, "isotope": "55Mn", "quadrupole_coupling_size_MHz": 24.2, "highest_NQR_line_MHz": 6.6}, "Te1": {"Vzz_1e21_V_per_m2": -33.8, "asymmetry": 0.78}, "Te2": {"Vzz_1e21_V_per_m2": -20.0, "asymmetry": 0.44}}}, "ground_state": {"method": "r²SCAN+rVV10", "program": "dft", "energy_above_hull_meV_per_atom": 46, "magnetic_order": "ferromagnetic", "kind_of_order_is_decided_in_this_method": false}, "notes_on_the_results": {"notes": ["By Löwdin's projections, Cu's d orbitals hold 9.74 electrons, and dxy + dx²−y² − (dxz + dyz)/2 − dz² is +0.07, with z along the axis of Vzz. These counts move charge from anions to cations, so they compare only between sites with like neighbours, and to about 0.03 electron. A positive imbalance makes Vzz more positive, but uneven p orbitals, which aren't counted, often outweigh it.", "At Rb, Mn, Te1 and Te2, a coarser mesh of k-points may change the gradient by up to a quarter, or by 0.04 × 10²¹ V/m² where it is small.", "Where the asymmetry is near 1, Vzz's sign and axis say little.", "The remaining notes are on the crystal's structure and ground state.", "The magnetic order is undecided, since the lowest states are too close to rank with confidence."]}, "run_times": {"this_property": ["r²SCAN+rVV10 single point with electric field gradients, 2 runs (9 atoms, spin-polarised): 96 s (735 k-points) and 4.9 min (1,617 k-points) on 16 vCPUs (Intel Xeon).", "r²SCAN+rVV10 single point (9 atoms, 384 k-points, spin-polarised): 2.0 min on 16 vCPUs (Intel Xeon).", "Together these used 2.3 vCPU-hours."]}}